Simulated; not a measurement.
{"formula": "NiRhAsO6", "space_group": "P-31c", "property": "orbital make-up of the electronic states", "method": {"name": "r²SCAN+U (U = 2.4 eV on Ni), with Löwdin's projections of the states", "program": "our DFT code", "known_error": "In our tests on eleven compounds of Cr to Ni, VASP's U, which acts on other orbitals than our DFT code's, gave the d states 1 to 9 points more of the valence edge, in one made the lowest empty state another band's, and moved the d states' centre up by up to 0.4 eV and the anion's p down by up to 0.6 in the five where those were compared, while another choice of orbitals often changes a share by 10 to 60% of itself."}, "notes": ["Our DFT code projects the states on free atoms' orbitals, made orthogonal by Löwdin's method, and our own script averages over energy, so counts and shares are approximate.", "A shell's centre is the mean energy of the middle 80% of its filled states, over all its element's atoms, and its marks are the means around their 10% and 90% points. Its count includes its share of the bonds, so a formally empty shell has one too.", "What a shell has below the lowest energy that is counted, as in the 2s bands of N, O and F, is left out, so its count can be short.", "Energies are from the Fermi level, and states are counted down to −12 eV, or −17 for As 4s. A shell may have gaps between its marks, so its centre is a mean and needn't be a level. Weight in a distant band can pull a mark far out, and the centre too.", "The U lowers the filled states of the shell that it acts on and raises the empty ones, so these figures depend on its size.", "Densities of states are of both spins, and are converged to about 5%, except beside narrow peaks and in dips. Those at the Fermi level are averaged over about 0.1 eV, so beside a steep edge they take in its tail.", "The rest of the states lies in shells that aren't named, such as most elements' outer s, or in no orbital, as between the atoms. Most metals' empty p shells aren't projected on, so their neighbours' counts and shares take in part of that weight.", "The remaining notes are on the crystal's structure and ground state.", "r²SCAN+U can choose the wrong magnetic order, or give one to a crystal that really has none."], "caution": "The crystal's structure or ground state is in some doubt; see the notes after the results.", "structure": {"cell": {"a": 4.929, "c": 8.638}, "sites": [["Ni", "2b", 0, 0, 0], ["Rh", "2c", "1/3", "2/3", 0.25], ["As", "2d", "2/3", "1/3", 0.25], ["O", "12i", 0.0174, 0.3616, 0.6329]], "relaxed_in": "r²SCAN+U (U = 2.4 eV on Ni)", "starting_structure": "a calculated one from the Alexandria database"}, "values": {"filled_shells": {"Ni 3d": {"electrons_per_atom": 8.1, "centre_eV": -3.35, "lower_mark_eV": -5.8, "upper_mark_eV": -1.7}, "Rh 4d": {"electrons_per_atom": 6.8, "centre_eV": -3.92, "lower_mark_eV": -7.2, "upper_mark_eV": -0.6}, "As 4s": {"electrons_per_atom": 0.7, "centre_eV": -9.94, "lower_mark_eV": -10.5, "upper_mark_eV": -4.8}, "As 4p": {"electrons_per_atom": 1.1, "centre_eV": -6.48, "lower_mark_eV": -7.6, "upper_mark_eV": -3.2}, "O 2p": {"electrons_per_atom": 4.9, "centre_eV": -3.86, "lower_mark_eV": -7.2, "upper_mark_eV": -1.2}}, "states_at_the_fermi_level_per_eV_per_atom": 0.13, "mean_states_per_eV_per_atom_in_ranges_from_the_fermi_level": {"−1.5 to 0 eV": 0.48, "−0.3 to 0 eV": 0.093, "0 to 0.3 eV": 0.41, "0 to 1.5 eV": 0.15}, "shares_at_the_fermi_level_percent": {"O 2p": 53, "Rh 4d": 41, "Ni 3d": 2, "As 4s": 1, "As 4p": 1, "the rest": 2}, "states_at_the_fermi_level_per_eV_per_atom_of_its_element": {"Ni 3d": 0.023, "Rh 4d": 0.5, "As 4s": 0.011, "As 4p": 0.007, "O 2p": 0.11}}, "ground_state": {"method": "r²SCAN+U", "program": "our DFT code", "energy_above_hull_meV_per_atom": 86, "magnetic_order": "ferrimagnetic"}, "notes_on_the_results": {"notes": ["Within 1.5 eV of the Fermi level the density of states, per eV and atom and averaged over about 0.1 eV, is highest (0.71) at −1.20 eV. Within 1.5 eV of the Fermi level it is lowest (0.000) at the upper end of that range.", "The remaining notes are on the crystal's structure and ground state.", "The Ni and Rh ions lie on a symmetry axis and, by a rough count from the net moment, may have their d level partly filled, and no run started from a Jahn–Teller distortion that alternates from ion to ion. So r²SCAN+U could have missed a gap that needs such a distortion, or an order of the orbitals or charges.", "The electrons with a U may settle in several states, and this is the lowest that a search found in this cell.", "The crystal comes out as a metal with its U, which suits insulators: a U favours moments, and an order of charges or orbitals that would open a gap can be missed.", "The ground state leaves out spin–orbit coupling, which is strong on Rh, and can change or remove the moments, and with them the order and any gap."]}, "run_times": {"this_property": ["Our DFT code, r²SCAN+U single point with density of states (18 atoms, 256 k-points, 1,800-point k-mesh for the density of states, spin-polarised): 52 s on 16 vCPUs (AMD EPYC)."]}}